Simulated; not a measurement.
{"formula": "Pd7SnAs2", "space_group": "I4/mmm", "property": "Mössbauer parameters", "of": {"nucleus": "119Sn"}, "method": {"name": "r²SCAN", "program": "dft", "known_error": "In our tests its isomer shifts missed 27 measured ones by 0.12 mm/s on average, and its splittings were typically a quarter off, and too large for tin(II)."}, "notes": ["The parameters are for atoms at rest. Velocities are for the γ ray of 23.87 keV. The splitting has the sign of eQVzz, for the excited level's tabulated quadrupole moment Q of −132 mb (Stone, IAEA, INDC(NDS)-0833, 2021).", "The isomer shift is against CaSnO₃ or SnO₂, from the density at the nucleus by a straight line that is fitted to the measured shifts of 27 sites. How well it ranks similar crystals hasn't been tested.", "Spin–orbit coupling is left out, which can move the gradients at and beside Sn. In our tests it moved some heavy elements' by next to nothing, and Bi's in Bi₂Se₃ by over half."], "structure": {"cell": {"a": 4.057, "c": 19.985}, "sites": [["Pd", "2a", 0, 0, 0], ["Pd", "4d", 0, 0.5, 0.25], ["Pd", "8g", 0, 0.5, 0.1], ["Sn", "2b", 0, 0, 0.5], ["As", "4e", 0, 0, 0.1727]], "relaxed_in": "r²SCAN", "starting_structure": "a calculated one from the Alexandria database"}, "values": {"sites": {"Sn": {"isomer_shift_mm_per_s": 1.57, "quadrupole_splitting_mm_per_s": 0.18, "Vzz_1e21_V_per_m2": -2.13, "asymmetry": 0, "Vzz_axis": "along c"}}}, "ground_state": {"method": "r²SCAN", "program": "dft", "energy_above_hull_meV_per_atom": 18, "magnetic_order": "none"}, "notes_on_the_results": {"notes": ["By Löwdin's projections, Sn's valence shell holds 1.40 s and 2.63 p electrons, of which the p orbital along the axis of Vzz holds 0.92 electrons, and the two across it 0.86 each on average. These counts move charge from anions to cations, so they compare only between sites with like neighbours, and to about 0.03 electron. In our tests an imbalance of under 0.2 electron followed the gradient poorly. In a few test crystals an s electron was worth about +3.6 mm/s of shift, and a p electron −0.4."]}, "run_times": {"this_property": ["r²SCAN single point with electric field gradients (10 atoms, 2,352 k-points): 15 s on 16 vCPUs (AMD EPYC).", "r²SCAN single point with electric field gradients (10 atoms, 1,152 k-points): 53 s on 4 vCPUs (AMD EPYC).", "r²SCAN single point (10 atoms, 576 k-points): 45 s on 4 vCPUs (AMD EPYC).", "Together these used 11 vCPU-minutes."]}}